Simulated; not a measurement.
{"formula": "La3CuGeSe7", "space_group": "P6_3", "property": "the gap's shift by zero-point motion and by warming, and its slope", "method": {"name": "the gap with temperature, starting from the crystal as relaxed in r²SCAN+rVV10", "program": "VASP 6.6.1; our DFT code; the learned potential PET-MAD; the learned potential PET-OMat", "settings": {"functional": "r2SCAN"}, "run_in": "r²SCAN", "by_quantity": ["band gap: r²SCAN+rVV10's gap plus its shift to 300 K, by r²SCAN's harmonic phonons, and in part a learned potential's expansion of a structure that it relaxed and DFT didn't", "slope of the gap with temperature, zero-point shift of the gap: r²SCAN's harmonic phonons, and in part a learned potential's expansion of a structure that it relaxed and DFT didn't"], "in_general": "Second-order perturbation theory (Allen, Heine and Cardona, non-adiabatic) shifts the ground state's band edges by PBEsol's or r²SCAN's harmonic phonons, corrected for long polar waves. Thermal expansion comes from a learned potential, which relaxes the crystal itself, and its effect from the ground state's method. Anharmonicity, spin–orbit coupling and excitons are omitted. PBE's zero-point shifts mostly lie within 25% of measured ones (Miglio and others, 2020), and slopes are usually too gentle. A run that names no functional takes r²SCAN where the tool allows that for the crystal, and otherwise PBEsol. In our tests on 15 crystals, r²SCAN's zero-point shifts were 40% over measured ones at the median. PBEsol's shifts are ABINIT's or Quantum ESPRESSO 7.5's, with our own pseudopotentials. r²SCAN's are VASP's, from displaced supercells. Our scripts join the sums and work out α, the expansion, supercells' force constants and, outside ABINIT, the longest waves."}, "caution": "Some of these results are doubtful; see the notes after them.", "structure": {"cell": {"a": 10.718, "c": 6.154}, "sites": [["La", "6c", 0.1306, 0.3562, 0], ["Cu", "2a", 0, 0, 0.0274], ["Ge", "2b", "1/3", "2/3", 0.4147], ["Se", "2b", "1/3", "2/3", 0.7924], ["Se", "6c", 0.0926, 0.2524, 0.5165], ["Se", "6c", 0.1006, 0.5797, 0.2644]], "relaxed_in": "r²SCAN+rVV10", "starting_structure": "a measured one from the Crystallography Open Database"}, "values": {"zero-point_shift_of_the_gap_with_r²SCAN's_phonons_in_meV": -97, "shift_of_the_gap_at_300_K_from_the_static_crystal's_with_r²SCAN's_phonons_in_meV": -210, "change_of_the_gap_with_temperature_near_300_K_with_r²SCAN's_phonons_in_meV/K": -0.551, "change_of_the_gap_with_temperature_near_300_K_at_a_fixed_lattice_with_r²SCAN's_phonons_in_meV/K": -0.622, "zero-point_shift_of_the_gap_at_a_fixed_lattice_with_r²SCAN's_phonons_in_meV": -104, "shift_of_the_gap_at_300_K_at_a_fixed_lattice_with_r²SCAN's_phonons_in_meV": -235, "band_gap_at_300_K_with_r²SCAN's_phonons_in_eV": 1.32, "Fröhlich_coupling_α_of_the_more_strongly_coupled_carrier_with_r²SCAN's_phonons": 1.6}, "notes_on_the_results": {"notes": ["The gap with temperature, by the non-adiabatic theory of Allen, Heine and Cardona in VASP, with r²SCAN's electrons and harmonic phonons in the ground state's own cell. Between the ground state's band edges this calculation has a gap of 1.55 eV.", "At a fixed lattice, zero-point motion moves the valence edge (at a point near k = (0, 0, 0.14)) by +45 meV and the conduction edge (at a point near k = (0, 0, 0.35)) by −60, and so the gap by −104. At 300 K these are +95, −140 and −235 meV.", "For comparison, the long-range field of polar phonons alone would bind a hole by 35 meV (α = 1.6, with ⟨√m⟩² = 1 electron masses), and an electron by 27 meV (α = 1.2, with ⟨√m⟩² = 0.64 electron masses). That is Fröhlich's αħω, with ε∞ = 8.0, ε₀ = 15.6 and a mean polar phonon of 22 meV. The Born charges and ε∞ are by perturbation theory in our DFT code, with r²SCAN.", "The phonons' mean energy is 17 meV. The atoms' root mean square displacements along one axis at 0 and 300 K are, in pm: Cu 5.1 and 12.0; Ge 4.1 and 9.1; Se 4.3 and 9.4; La 3.7 and 9.0.", "The thermal expansion is by the quasi-harmonic approximation to first order, in the learned potential PET-MAD, on a structure that the potential relaxed and DFT didn't. Put on the ground state's own cell, it changes the volume by +0.31% at 0 K and +1.12% at 300 K, by which temperature it has changed a by +0.52% and c by +0.08%. In r²SCAN+rVV10 that moves the gap by +8 and +25 meV, with a slope of +0.071 meV/K near 300 K. A second learned potential, PET-OMat, gives its own expansion, likewise of a structure that it relaxed, by which the gap in r²SCAN+rVV10 moves by +5 and +10 meV, with a slope of +0.026 meV/K. Such potentials' expansions are typically 10 to 20% off measurement, and they often err on which axis expands more.", "In all, the gap lies −97 meV from the static crystal's at 0 K, and −210 meV at 300 K. Near 300 K it changes by −0.551 meV/K: −0.622 by vibrations and +0.071 by expansion. With r²SCAN+rVV10's static gap of 1.53 eV, that leaves 1.32 eV at 300 K.", "The phonons were calculated in one supercell, of 48 atoms and with one wave vector for its electrons, and interpolated to a mesh of 8×8×12, with a correction for longer polar waves. Halving that mesh moves the shifts at 0 and 300 K by 17 and 3 meV, and the slope by 0.10 meV/K. The sum's broadening, of 20 meV, makes the polar phonons' part of the slope a tenth or two too steep. The interpolation has the atoms' dipoles but not their quadrupoles, which overstates the piezoelectric coupling to sound, and can steepen the gap's fall by a few hundredths of a meV/K. r²SCAN puts the empty f bands of La too low, so its conduction edge may have more f character than the real one, and shift differently."], "on_the_method": {"caveats": ["The interpolation has the atoms' dipoles but not their quadrupoles, which overstates the piezoelectric coupling to sound, and can steepen the gap's fall by a few hundredths of a meV/K. r²SCAN puts the empty f bands of La too low, so its conduction edge may have more f character than the real one, and shift differently.", "A second learned potential, PET-OMat, gives its own expansion, likewise of a structure that it relaxed, by which the gap in r²SCAN+rVV10 moves by +5 and +10 meV, with a slope of +0.026 meV/K. Such potentials' expansions are typically 10 to 20% off measurement, and they often err on which axis expands more."]}}, "run_times": {"this_calculation": ["Our DFT code, r²SCAN single point (24 atoms, 45 k-points): 80 s on 4 vCPUs (Intel Xeon).", "Our DFT code, r²SCAN DFPT permittivity and Born charges with their ground state (24 atoms, 45 k-points, further k-points of its own for the field's response): 56 s on 16 vCPUs (AMD EPYC).", "The learned potential PET-MAD, relaxation, and quasi-harmonic phonons in supercells (24-atom unit cell): 4.6 min on 4 vCPUs (AMD EPYC).", "Our DFT code, r²SCAN+rVV10 single point, 7 runs (24 atoms, 96 k-points): 14 to 53 s each on 16 vCPUs, summing to 3.2 min.", "Our DFT code, r²SCAN+rVV10 single point with band energies, 7 runs (24 atoms, 36 k-points, bands at 36 k-points): 24 s to 1.8 min each on 16 vCPUs, summing to 5.6 min.", "Our DFT code, r²SCAN+rVV10 single point with band energies, 2 runs (24 atoms, 36 k-points, bands at 1 k-point): 55 to 57 s each on 4 vCPUs (Intel Xeon).", "The learned potential PET-OMat, relaxation, and quasi-harmonic phonons in supercells (24-atom unit cell): 3.9 min on 4 vCPUs (AMD EPYC)."]}}